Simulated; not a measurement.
{"series": "Ions by the loss of F from TiH₃₋ₙFₙ, in the gas", "what_changes": "the number of H ligands that F replaces, n", "about": "These values are gathered from the members' own records, and the series may have further members that aren't given here. A pair of members is compared in the methods that have both. The methods disagree on it if two put it in opposite orders, each by more than any stated margin, and it's otherwise too close to tell if one is within that margin. Signs are counted likewise. A percentage is null where the mean size is within the margin. Agreement between methods doesn't show that they're right.", "quantities": [{"quantity": "the threshold at 0 K of dissociative attachment, with the electron on what is lost, in eV", "methods_and_checks": ["A threshold is the least energy that an electron has to bring for the parts at rest, with no barrier or resonance calculated, and a negative one means that the step gives out energy. Single points in PySCF, in a triple-zeta basis with diffuse functions (quadruple zeta for CCSD(T)), on ωB97X-D3(BJ) structures, with a shared spin–orbit shift and, unless the value is vertical, zero-point energy. A member may never have been made. Each ion has the lowest form that any start reached. Other isomers weren't searched for, and may lie lower. Thresholds of attachment aren't checked against measurements."], "members": [{"member": "e⁻ + TiH2F → TiH2 + F⁻", "note": "In ωB97M-V, TiH2F slid away from the electronic state that it started in.", "ωB97M-V": 2.92, "PBE0-D3(BJ)": 2.94, "r²SCAN-D4": 3.09, "B2GP-PLYP-D3(BJ)": 2.96, "CCSD(T)": 3.15}, {"member": "e⁻ + TiHF2 → TiHF + F⁻", "ωB97M-V": 2.99, "PBE0-D3(BJ)": 3.02, "r²SCAN-D4": 3.18, "B2GP-PLYP-D3(BJ)": 3.02, "CCSD(T)": 3.2}, {"member": "e⁻ + TiF3 → TiF2 + F⁻", "ωB97M-V": 2.95, "PBE0-D3(BJ)": 2.99, "r²SCAN-D4": 3.17, "B2GP-PLYP-D3(BJ)": 2.96, "CCSD(T)": 3.13}], "agreement": {"margin": 0.05, "all methods": {"on_each_member's_sign": {"agree": 3, "disagree": 0}, "on_each_pair's_order": {"agree": 0, "disagree": 0, "too_close_to_tell": 3}}, "PBE0-D3(BJ) against ωB97M-V": {"on_each_member's_sign": {"agree": 3, "disagree": 0}, "on_each_pair's_order": {"agree": 1, "disagree": 0, "too_close_to_tell": 2}, "mean_difference": 0.03, "mean_absolute_difference_as_percent_of_the_mean_size": 1.0, "mean_absolute_difference_in_changes_between_members_as_percent_of_their_mean_size": null}, "r²SCAN-D4 against ωB97M-V": {"on_each_member's_sign": {"agree": 3, "disagree": 0}, "on_each_pair's_order": {"agree": 1, "disagree": 0, "too_close_to_tell": 2}, "mean_difference": 0.193, "mean_absolute_difference_as_percent_of_the_mean_size": 6.5, "mean_absolute_difference_in_changes_between_members_as_percent_of_their_mean_size": null}, "B2GP-PLYP-D3(BJ) against ωB97M-V": {"on_each_member's_sign": {"agree": 3, "disagree": 0}, "on_each_pair's_order": {"agree": 1, "disagree": 0, "too_close_to_tell": 2}, "mean_difference": 0.0267, "mean_absolute_difference_as_percent_of_the_mean_size": 0.9, "mean_absolute_difference_in_changes_between_members_as_percent_of_their_mean_size": null}, "CCSD(T) against ωB97M-V": {"on_each_member's_sign": {"agree": 3, "disagree": 0}, "on_each_pair's_order": {"agree": 0, "disagree": 0, "too_close_to_tell": 3}, "mean_difference": 0.207, "mean_absolute_difference_as_percent_of_the_mean_size": 7.0, "mean_absolute_difference_in_changes_between_members_as_percent_of_their_mean_size": null}}}, {"quantity": "the threshold at 0 K of dissociative ionisation, in eV", "methods_and_checks": ["A threshold is the least energy that an electron has to bring for the parts at rest, with no barrier or resonance calculated, and a negative one means that the step gives out energy. Single points in PySCF, in a triple-zeta basis with diffuse functions (quadruple zeta for CCSD(T)), on ωB97X-D3(BJ) structures, with a shared spin–orbit shift and, unless the value is vertical, zero-point energy. A member may never have been made. Each ion has the lowest form that any start reached. Other isomers weren't searched for, and may lie lower. The check that follows covers only the members that are marked as within it. On 16 measured thresholds of dissociative ionisation (of halomethanes, three hydrides and three carbonyls), ωB97M-V is off by a mean of 0.25 eV (2.1%), which passes the limit of 3% that was set beforehand, as do its trends."], "members": [{"member": "e⁻ + TiH2F → TiH2⁺ (rearranged) + F + 2 e⁻", "note": "TiH2⁺ has 1 new H–H contact at a bonding distance (0.77 Å). So this value isn't comparable with an intact ion's. ωB97M-V is 0.45 eV from CCSD(T) for this value, so the main value is unsure. In ωB97M-V, TiH2F slid away from the electronic state that it started in.", "ωB97M-V": 13.15, "PBE0-D3(BJ)": 13.02, "r²SCAN-D4": 13.28, "B2GP-PLYP-D3(BJ)": 13.14, "CCSD(T)": 13.6}, {"member": "e⁻ + TiHF2 → TiHF⁺ + F + 2 e⁻", "ωB97M-V": 13.94, "PBE0-D3(BJ)": 13.89, "r²SCAN-D4": 14.11, "B2GP-PLYP-D3(BJ)": 14.02, "CCSD(T)": 14.16}, {"member": "e⁻ + TiF3 → TiF2⁺ + F + 2 e⁻", "ωB97M-V": 14.13, "PBE0-D3(BJ)": 14.1, "r²SCAN-D4": 14.33, "B2GP-PLYP-D3(BJ)": 14.2, "CCSD(T)": 14.35}], "agreement": {"margin": 0.05, "all methods": {"on_each_member's_sign": {"agree": 3, "disagree": 0}, "on_each_pair's_order": {"agree": 3, "disagree": 0}}, "PBE0-D3(BJ) against ωB97M-V": {"on_each_member's_sign": {"agree": 3, "disagree": 0}, "on_each_pair's_order": {"agree": 3, "disagree": 0}, "mean_difference": -0.07, "mean_absolute_difference_as_percent_of_the_mean_size": 0.5, "mean_absolute_difference_in_changes_between_members_as_percent_of_their_mean_size": 10.2}, "r²SCAN-D4 against ωB97M-V": {"on_each_member's_sign": {"agree": 3, "disagree": 0}, "on_each_pair's_order": {"agree": 3, "disagree": 0}, "mean_difference": 0.167, "mean_absolute_difference_as_percent_of_the_mean_size": 1.2, "mean_absolute_difference_in_changes_between_members_as_percent_of_their_mean_size": 7.1}, "B2GP-PLYP-D3(BJ) against ωB97M-V": {"on_each_member's_sign": {"agree": 3, "disagree": 0}, "on_each_pair's_order": {"agree": 3, "disagree": 0}, "mean_difference": 0.0467, "mean_absolute_difference_as_percent_of_the_mean_size": 0.4, "mean_absolute_difference_in_changes_between_members_as_percent_of_their_mean_size": 9.2}, "CCSD(T) against ωB97M-V": {"on_each_member's_sign": {"agree": 3, "disagree": 0}, "on_each_pair's_order": {"agree": 3, "disagree": 0}, "mean_difference": 0.297, "mean_absolute_difference_as_percent_of_the_mean_size": 2.2, "mean_absolute_difference_in_changes_between_members_as_percent_of_their_mean_size": 23.5}}}, {"quantity": "the threshold at 0 K of dissociative attachment, with the electron on what remains, in eV", "methods_and_checks": ["A threshold is the least energy that an electron has to bring for the parts at rest, with no barrier or resonance calculated, and a negative one means that the step gives out energy. Single points in PySCF, in a triple-zeta basis with diffuse functions (quadruple zeta for CCSD(T)), on ωB97X-D3(BJ) structures, with a shared spin–orbit shift and, unless the value is vertical, zero-point energy. A member may never have been made. Each ion has the lowest form that any start reached. Other isomers weren't searched for, and may lie lower. Thresholds of attachment aren't checked against measurements."], "members": [{"member": "e⁻ + TiH2F → TiH2⁻ + F", "note": "In ωB97M-V, TiH2F slid away from the electronic state that it started in. The doublet of TiH2⁻ lies too close to its quartet to be sure of its spin.", "ωB97M-V": 5.71, "PBE0-D3(BJ)": 5.51, "r²SCAN-D4": 5.7, "B2GP-PLYP-D3(BJ)": 5.81, "CCSD(T)": 5.9}, {"member": "e⁻ + TiHF2 → TiHF⁻ + F", "note": "The quartet of TiHF⁻ lies too close to its doublet to be sure of its spin. In ωB97M-V, TiHF⁻ is a mixture of spins (⟨S²⟩ is 1.05, against 0.75 for a pure doublet), and no energy is corrected for that.", "ωB97M-V": 5.65, "PBE0-D3(BJ)": 5.59, "r²SCAN-D4": 5.81, "B2GP-PLYP-D3(BJ)": 5.82, "CCSD(T)": 5.79}, {"member": "e⁻ + TiF3 → TiF2⁻ + F", "ωB97M-V": 5.22, "PBE0-D3(BJ)": 5.37, "r²SCAN-D4": 5.62, "B2GP-PLYP-D3(BJ)": 5.32, "CCSD(T)": 5.37}], "agreement": {"margin": 0.05, "all methods": {"on_each_member's_sign": {"agree": 3, "disagree": 0}, "on_each_pair's_order": {"agree": 2, "disagree": 1}}, "PBE0-D3(BJ) against ωB97M-V": {"on_each_member's_sign": {"agree": 3, "disagree": 0}, "on_each_pair's_order": {"agree": 2, "disagree": 1}, "mean_difference": -0.0367, "mean_absolute_difference_as_percent_of_the_mean_size": 2.5, "mean_absolute_difference_in_changes_between_members_as_percent_of_their_mean_size": 71.4}, "r²SCAN-D4 against ωB97M-V": {"on_each_member's_sign": {"agree": 3, "disagree": 0}, "on_each_pair's_order": {"agree": 2, "disagree": 1}, "mean_difference": 0.183, "mean_absolute_difference_as_percent_of_the_mean_size": 3.4, "mean_absolute_difference_in_changes_between_members_as_percent_of_their_mean_size": 83.7}, "B2GP-PLYP-D3(BJ) against ωB97M-V": {"on_each_member's_sign": {"agree": 3, "disagree": 0}, "on_each_pair's_order": {"agree": 2, "disagree": 0, "too_close_to_tell": 1}, "mean_difference": 0.123, "mean_absolute_difference_as_percent_of_the_mean_size": 2.2, "mean_absolute_difference_in_changes_between_members_as_percent_of_their_mean_size": 14.3}, "CCSD(T) against ωB97M-V": {"on_each_member's_sign": {"agree": 3, "disagree": 0}, "on_each_pair's_order": {"agree": 3, "disagree": 0}, "mean_difference": 0.16, "mean_absolute_difference_as_percent_of_the_mean_size": 2.9, "mean_absolute_difference_in_changes_between_members_as_percent_of_their_mean_size": 10.2}}}]}